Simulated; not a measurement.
{"formula": "SiTe2", "space_group": "P-3m1", "property": "optical response and colour of a metal", "method": {"name": "r²SCAN+rVV10", "program": "dft", "known_error": "In our tests on 21 metals, its reflectance near 633 nm missed the measured one by 4 percentage points in the median, but by 19 to 28 in copper, TiN and AuAl₂, and in an earlier test by 38 in VN."}, "notes": ["The spectrum is that of independent particles, without local fields or spin–orbit coupling. The free electrons' damping isn't calculated, but taken as 0.1 eV. The transitions between bands are smeared by 0.1 eV, and their lifetimes, which would smooth peaks and dips, are left out.", "A reflectance is a flat surface's at normal incidence, and the colour is that of its mirror reflection in daylight. They and ε are means over polarisations. The film is free-standing and has that mean ε, and the sunlight is AM1.5G. The sphere is far smaller than the wavelength, and a value for a range is a mean over photon energy. The dip is the lowest clear local minimum from 390 to 750 nm, and its place is only rough.", "Local fields would change ε most for light polarised perpendicular to its layers.", "The lowest plasmon is taken as the first energy at which ε₁ rises through zero with an ε₂ under 2, or under 5 if that zero is sharp. The strongest peak of energy loss can lie far higher. Over 8 eV ε₁ often grazes zero, so the plasmon can be many eV wide, and another zero could have counted. Its energy hasn't been tested against measurement.", "The remaining notes are on the crystal's structure and ground state.", "A real form can lie above another if it is made at high pressure or temperature. DFT can also misrank two forms, as r²SCAN puts rutile above anatase, and hcp Co above bcc."], "values": {"unscreened_plasma_energy_of_free_electrons_eV": 3.5, "least_unscreened_plasma_energy_over_polarisations_eV": 1.67, "polarisation_of_plasmon_and_onset": "across c", "lowest_plasmon_eV": 17.65, "interband_onset_eV": null, "reflectance_percent": {"450 nm": 37, "550 nm": 34, "633 nm": 38, "650 nm": 37}, "permittivity_at_633_nm": {"ε1": 13, "ε2": 10}, "dip_in_reflectance": {"wavelength_nm": 520, "reflectance_percent": 30}, "interband_ε2": {"0.5 eV": 5.6, "0.75 eV": 7.2, "1 eV": 6.4, "1.25 eV": 6.3, "1.5 eV": 6.8, "2 eV": 11, "3 eV": 13, "5 eV": 13}, "colour_CIELAB": {"L*": 66, "a*": 8, "b*": -1, "C*": 8}, "sunlight_absorbed_by_an_opaque_piece_percent": 61, "daylight_through_a_10_nm_film_percent": 42, "width_of_hyperbolic_range_eV": 0.3, "absorption_of_a_small_sphere_in_water_um2_per_um3": {"400 to 700 nm": 7.6, "700 to 1350 nm": 7.1}, "mean_interband_ε2_from_800_to_2500_nm": 6.6}, "structure": {"cell": {"a": 3.788, "c": 6.74}, "sites": [["Si", "1a", 0, 0, 0], ["Te", "2d", "1/3", "2/3", 0.2386]], "relaxed_in": "r²SCAN+rVV10", "starting_structure": "a calculated one from the Materials Project"}, "ground_state": {"method": "r²SCAN+rVV10", "program": "dft", "energy_above_hull_meV_per_atom": 122, "magnetic_order": "none"}, "notes_on_the_results": {"notes": ["The free electrons' plasma energy is 3.50 eV (4.1 across c and 1.7 along c). The plasmon is given for light polarised across c, where the crystal conducts best. That polarisation's ε₁ first rises through zero at 1.13 eV, but with an ε₂ of 7.9 that is too damped to count as a plasmon. The lowest zero that is sharp, or has little loss, is the plasmon at 17.65 eV.", "Up to 8 eV, the mean ε₂ of the transitions between bands has local peaks of 13 at 2.1 eV and 23 at 4.2 eV. For light polarised across c, the ε₂ of the transitions between bands is already over 1 at 0.3 eV, the lowest energy that is looked at, so no onset is given. A clear window, in which it stays under 1 just above the plasmon, is looked for only where the plasmon lies under 5 eV.", "At 633 nm, depending on the polarisation, it reflects 41% across c and 32% along c, a contrast of 9 points.", "Between 0.5 and 5 eV, a small sphere of it in water absorbs with its most prominent peak at 2.28 eV, where its cross-section for each volume is 12 μm² per μm³ and ε is 4.5 + 9.7i for the polarisation that absorbs most. By 5 eV that cross-section has risen further, to 41. The sphere's plasmon needs ε₁ near −3.5 and a small ε₂.", "From 0.47 eV to 0.77 eV the crystal is hyperbolic: ε₁ is negative for one polarisation and positive for another, and in both larger in size than ε₂. The loss matters least at 0.53 eV, where ε is −41 + 19i across c and 6.0 + 2.7i along c. Its lower end is set by the positive ε₁, where ε is 2.6 + 3.2i along c. Its upper end is set by the negative ε₁, where ε is −13 + 13i across c.", "The remaining notes are on the crystal's structure and ground state.", "The crystal lies 122 meV per atom above another structure of this formula, one built by analogy with a form of SiS₂, in space group P2_1/c, whose strongest bonds, judged by their lengths, form a three-dimensional network."]}, "run_times": {"this_property": ["r²SCAN+rVV10 single point with independent-particle optics (3 atoms, 972 k-points, 24 empty bands): 5.1 min on 4 vCPUs (AMD EPYC)."]}}